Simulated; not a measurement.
{"formula": "ZrPdP", "space_group": "P-62m", "property": "orbital make-up of the electronic states", "method": {"name": "r²SCAN, with Löwdin's projections of the states", "program": "our DFT code", "known_error": "In our tests on 61 crystals, our DFT code and VASP agreed within 0.05 eV on a centre and 1 point on a share nine times in ten, but another choice of orbitals often changes a share by 10 to 60% of itself, and typically moves a centre by 0.1 eV, or by 0.3 for an early metal's d and 0.7 for a metal's p."}, "notes": ["Our DFT code projects the states on free atoms' orbitals, made orthogonal by Löwdin's method, and our own script averages over energy, so counts and shares are approximate.", "A shell's centre is the mean energy of the middle 80% of its filled states, over all its element's atoms, and its marks are the means around their 10% and 90% points. Its count includes its share of the bonds, so a formally empty shell has one too.", "Energies are from the Fermi level, and states are counted down to −12 eV, or −17 for Zr 4d and P 3p. A shell may have gaps between its marks, so its centre is a mean and needn't be a level. Weight in a distant band can pull a mark far out, and the centre too.", "Densities of states are of both spins, and are converged to about 5%, except beside narrow peaks and in dips. Those at the Fermi level are averaged over about 0.1 eV, so beside a steep edge they take in its tail.", "The rest of the states lies in shells that aren't named, such as most elements' outer s, or in no orbital, as between the atoms. Most metals' empty p shells aren't projected on, so their neighbours' counts and shares take in part of that weight."], "caution": "The crystal's structure or ground state is in some doubt; see the notes after the results.", "values": {"filled_shells": {"Zr 4d": {"electrons_per_atom": 3.2, "centre_eV": -3.06, "lower_mark_eV": -7.8, "upper_mark_eV": -0.3}, "Pd 4d": {"electrons_per_atom": 9.1, "centre_eV": -4.28, "lower_mark_eV": -6.2, "upper_mark_eV": -2.2}, "P 3p": {"electrons_per_atom": 3.7, "centre_eV": -4.89, "lower_mark_eV": -6.9, "upper_mark_eV": -1.9}}, "states_at_the_fermi_level_per_eV_per_atom": 0.68, "mean_states_per_eV_per_atom_in_ranges_from_the_fermi_level": {"−1.5 to 0 eV": 0.38, "−0.3 to 0 eV": 0.63, "0 to 0.3 eV": 0.6, "0 to 1.5 eV": 0.63}, "shares_at_the_fermi_level_percent": {"Zr 4d": 69, "Pd 4d": 14, "P 3p": 5, "the rest": 12}, "states_at_the_fermi_level_per_eV_per_atom_of_its_element": {"Zr 4d": 1.41, "Pd 4d": 0.27, "P 3p": 0.092}}, "structure": {"cell": {"a": 6.533, "c": 3.905}, "sites": [["Zr", "3f", 0.4015, 0, 0], ["Pd", "3g", 0.7348, 0, 0.5], ["P", "1a", 0, 0, 0], ["P", "2d", "1/3", "2/3", 0.5]], "relaxed_in": "r²SCAN", "starting_structure": "a calculated one from the Alexandria database"}, "ground_state": {"method": "r²SCAN", "program": "our DFT code", "energy_above_hull_meV_per_atom": 50, "magnetic_order": "none"}, "notes_on_the_results": {"notes": ["Within 1.5 eV of the Fermi level the density of states, per eV and atom and averaged over about 0.1 eV, is highest (0.96) at +1.30 eV. Within 1.5 eV of the Fermi level it is lowest (0.12) at −0.85 eV.", "The remaining notes are on the crystal's structure and ground state.", "Another structure of this formula, one built by analogy with a form of ZrPdSb, in space group Pnma, lies 23 meV per atom below the crystal."]}, "run_times": {"this_property": ["Our DFT code, r²SCAN single point with density of states (9 atoms, 441 k-points, 2,448-point k-mesh for the density of states): 30 s on 16 vCPUs (Intel Xeon)."]}}